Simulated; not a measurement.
{"formula": "Cs2WO4", "space_group": "Pnma", "property": "effective masses", "method": {"name": "r²SCAN without spin–orbit coupling or phonons, as the bare bands' conductivity masses, averaged over each edge's carriers at 300 K", "program": "The DFT code and BoltzTraP2 26.3.1", "known_error": "We have no test on bands as narrow as its holes', whose masses depend strongly on the functional, and whose real carriers often hop as small polarons, while in our tests the electrons' masses of 12 semiconductors were 8% off HSE06's."}, "notes": ["A carrier's mass is the harmonic mean over directions.", "The distance to the next band is the least at one k-point, among the states within 0.1 eV of the edge.", "Values are capped at 50 mₑ. A heavier mass is only rough, and the interpolation's noise can make it far too light.", "The remaining notes are on the crystal's structure and ground state.", "In a wide-gap oxide of Ti, V, Nb, Ta, Mo or W, the gap in r²SCAN is typically 0 to 15% below the measured edge of absorption, by our tests."], "values": {"electron_mass_mₑ": 0.56, "electron_masses_by_direction_mₑ": {"along b": 0.48, "along c": 0.54, "along a": 0.68}, "electron_density_of_states_mass_mₑ": 0.55, "effective_density_of_conduction_states_at_300_K_per_cm3": 1e+19, "conduction_bottom_at": "Γ", "distance_to_the_next_conduction_band_eV": 0.19, "hole_mass_mₑ": 15, "hole_masses_by_direction_mₑ": {"along a": 7.0, "along b": 22, "along c": "over 50"}, "hole_density_of_states_mass_mₑ": 15, "effective_density_of_valence_states_at_300_K_per_cm3": 1.5e+21, "valence_top_at": "Γ", "distance_to_the_next_valence_band_eV": 0.0}, "structure": {"cell": {"a": 8.555, "b": 6.575, "c": 11.686}, "sites": [["Cs", "4c", 0.0084, 0.25, 0.208], ["Cs", "4c", 0.3298, 0.25, 0.9163], ["W", "4c", 0.2767, 0.25, 0.5784], ["O", "4c", 0.2056, 0.25, 0.4348], ["O", "4c", 0.4845, 0.25, 0.5792], ["O", "8d", 0.2056, 0.0281, 0.6489]], "relaxed_in": "r²SCAN", "starting_structure": "a calculated one from the Materials Project"}, "ground_state": {"method": "r²SCAN", "program": "dft", "energy_above_hull_meV_per_atom": 0, "magnetic_order": "none"}, "notes_on_the_results": {"notes": ["Holes, whose edge lies at Γ: 6.98 mₑ along a, 22.2 along b and 57 along c, with a harmonic mean of 14.6. Their density-of-states mass, with all bands and valleys, is 15.3 mₑ. At the edge's own wavevector, the next band lies 0.07 eV lower. Among the states within 0.1 eV of the edge, that vertical distance falls to zero."]}, "run_times": {"this_property": ["r²SCAN single point with band energies, 6 runs (28 atoms, 18 k-points): from 11 s (bands at 9 k-points) to 73 s (bands at 320 k-points) on 16 vCPUs (AMD EPYC), summing to 4.0 min.", "BoltzTraP2, band interpolation and Boltzmann transport (28 atoms, 23 bands, 227 irreducible k-points): 8 s on 4 vCPUs (Intel Xeon).", "Together these used 65 vCPU-minutes."]}}